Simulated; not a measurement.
{"material": "A free film of β (C2/m) Ga2O3 with (100) faces, 6 layers of cations thick, in a 2×1 cell, at its crystal's own lattice, bare, doped with 1 × (2 Zn for Ga and 1 O vacancy) in the cell", "series": ["A free film of β (C2/m) Ga2O3 with (100) faces, 6 layers of cations thick, in a 2×1 cell, at its crystal's own lattice, bare, doped with 1 × (a dopant's neutral group) in the cell. What changes is the dopant."], "method": "Plane-wave PAW DFT in VASP 6.6.1, with static nuclei and a 600 eV cutoff, on a neutral periodic film of Ga22Zn2O35 with 14 Å of vacuum and a dipole correction. It was cut from the crystal's r²SCAN+rVV10 structure (indexed on a cell of 12.246, 3.042 and 5.813 Å at 90.0°, 103.8° and 90.0°), with a face of 6.084 × 5.813 Å at 90.0°. Energies are on a 3×3 k-mesh. Levels are on a 3×4 one with Γ, which can miss a band's edge, and so are HSE06's energies, as differences from r²SCAN+rVV10's. One-shot HSE06 is HSE06's energy and levels on r²SCAN+rVV10's orbitals, without self-consistency. There is no vibrational energy, substrate or electrode. The cell has 24 cation sites, 4 in each layer, so the dopants aren't dilute. At each depth the learned potential PET-MAD, with an electrostatic term of ours, searched their sites and surroundings, from the undoped film's r²SCAN+rVV10 structure. The dopants stay in the named layers of cations, or for an anion beside them, and anything that only balances their charge may lie about a layer further. The middle is only 2 layers under a face's, so it isn't the bulk. It is both central layers, which dopants may share, so the sign of the vacuum's step there can depend on which the search took. r²SCAN+rVV10 relaxed the lowest few, with every atom free and steps from PET-MAD, and the other functionals' values are single points on the lowest that keeps the phase, or failing that the lowest. For the solution energy the undoped film takes up 2 cations of wurtzite ZnO and gives off 2 cations of β-Ga2O3. By our own mark, a doped film keeps its phase if the bonds of the half of its cations that lie furthest from the dopants are, as vectors, within 0.16 Å of the undoped film's on average.", "known_errors": ["r²SCAN+rVV10's segregation energies, against 4 estimated from annealed surfaces (Y in ZrO2 and Al2O3, Ca in MgO and Mg in Al2O3): 143% off on average (our mark is 50%), and 3 are too large in size; 4 of 4 have the right sign. This missed our marks. Their trends across dopants, and the solution energies, are unchecked.", "The crystals' ionisation energies in HSE06, one-shot or self-consistent, against 9 from photoemission on oxides and GaN: 7% off on average (our mark is 10%), and 3 are too large in size; the changes between them are 71% off (mark 50%), and 24 of 27 go the right way. This missed our marks.", "A search with twice the effort, from another seed, found a lower form, by over 0.05 eV a cell, in 3 of 35 of the dopants' depths that keep their phase. The largest gain was 1.05 eV a cell, or 70% of their mean solution energy.", "In PBEsol, Quantum ESPRESSO's energies for each area differ from VASP's by 1.1% on average, in 82 of our bare films.", "On average over the 11 of our bare Ga2O3 films that had both, one-shot HSE06 differs from self-consistent HSE06 by 0.3% in the energy for each area, +0.09 eV (+1.2%) in the ionisation energy and +0.02 eV (+0.5%) in the gap.", "A dopant's own empty level may be further off. One-shot gaps are wider than self-consistent ones by 10% in TiO2, 32% in CeO2, and within 5% of them in our other compounds that had both.", "A doped film often has several nearly tied forms, and which is lowest can change the vacuum's step by 1 eV, or as much as its whole size."], "thickness_at_the_crystal's_density_nm": 1.78, "segregation_energy_eV_per_Zn": {"about": "The film's energy with the dopants there, over that with them in its middle.", "in the top layer": {"r²SCAN+rVV10": -0.477, "r²SCAN": -0.426, "PBEsol": -0.403, "LDA": -0.455, "one-shot HSE06": -0.431, "methods_agree_on_the_sign": "yes"}, "in the second layer": {"r²SCAN+rVV10": -0.042, "r²SCAN": -0.042, "PBEsol": -0.042, "LDA": -0.032, "one-shot HSE06": -0.043, "methods_agree_on_the_sign": "yes"}}, "about_the_edges": "Against the vacuum beside each face. The film's own edges are its last filled and first empty levels, wherever in the film they lie.", "the_undoped_film's_own_edges_eV": {"r²SCAN+rVV10": {"top": {"ionisation_energy": 7.34, "electron_affinity": 4.44}, "bottom": {"ionisation_energy": 7.34, "electron_affinity": 4.44}, "gap": 2.9}, "one-shot HSE06": {"top": {"ionisation_energy": 8.18, "electron_affinity": 4.12}, "bottom": {"ionisation_energy": 8.18, "electron_affinity": 4.12}, "gap": 4.05}}, "about_the_sites": "Coordinations are Hoppe's effective ones, with their weighted bond lengths, and charges are Bader's. A vacancy's place is the undoped film's O site that is left over when the others are paired with the doped film's anions. Those often move so that two or more sites share the vacancy, and another of them, a few Å away, could then as well have been given.", "with_the_dopants": {"in the top layer": {"search": "PET-MAD relaxed 796 starts, of which 0 left the phase, and r²SCAN+rVV10 relaxed 1.", "r²SCAN+rVV10_change_in_the_bonds_far_from_them_A": 0.0, "that_change_in_each_layer_from_the_top_A": [0.64, 0.06, 0.01, 0.0, 0.0, 0.0], "solution_energy_eV_per_Zn": {"r²SCAN+rVV10": 0.431, "r²SCAN": 0.433, "PBEsol": 0.393, "LDA": 0.386, "one-shot HSE06": 0.39, "methods_agree_on_the_sign": "yes"}, "change_from_the_undoped_film_in_the_top's_vacuum_over_the_bottom's_eV": {"r²SCAN+rVV10": -0.26, "r²SCAN": -0.26, "PBEsol": -0.28, "LDA": -0.27}, "the_film's_own_edges_eV": {"r²SCAN+rVV10": {"top": {"ionisation_energy": 6.89, "electron_affinity": 4.21}, "bottom": {"ionisation_energy": 7.14, "electron_affinity": 4.46}, "gap": 2.68}, "one-shot HSE06": {"top": {"ionisation_energy": 7.78, "electron_affinity": 3.88}, "bottom": {"ionisation_energy": 8.04, "electron_affinity": 4.14}, "gap": 3.9}}, "r²SCAN+rVV10_sites": [{"what": "Zn", "depth_under_the_top_layer_A": 0.58, "coordination": 3.0, "bond_A": 1.905, "bader_charge_e": 1.25}, {"what": "Zn", "depth_under_the_top_layer_A": -0.49, "distances_to_those_before_A": [2.86], "coordination": 3.9, "bond_A": 1.972, "bader_charge_e": 1.31}, {"what": "O vacancy", "depth_under_the_top_layer_A": -0.62, "distances_to_those_before_A": [2.65, 2.09]}]}, "in the second layer": {"search": "PET-MAD relaxed 797 starts, of which 0 left the phase, and r²SCAN+rVV10 relaxed 1. Of PET-MAD's starts, 1 came from the forms that like dopants or hosts take.", "r²SCAN+rVV10_change_in_the_bonds_far_from_them_A": 0.0, "that_change_in_each_layer_from_the_top_A": [0.07, 0.6, 0.06, 0.01, 0.0, 0.0], "solution_energy_eV_per_Zn": {"r²SCAN+rVV10": 0.867, "r²SCAN": 0.817, "PBEsol": 0.754, "LDA": 0.809, "one-shot HSE06": 0.778, "methods_agree_on_the_sign": "yes"}, "change_from_the_undoped_film_in_the_top's_vacuum_over_the_bottom's_eV": {"r²SCAN+rVV10": -0.09, "r²SCAN": -0.09, "PBEsol": -0.08, "LDA": -0.09}, "the_film's_own_edges_eV": {"r²SCAN+rVV10": {"top": {"ionisation_energy": 7.13, "electron_affinity": 4.59}, "bottom": {"ionisation_energy": 7.22, "electron_affinity": 4.68}, "gap": 2.54}, "one-shot HSE06": {"top": {"ionisation_energy": 8.07, "electron_affinity": 4.26}, "bottom": {"ionisation_energy": 8.16, "electron_affinity": 4.35}, "gap": 3.81}}, "r²SCAN+rVV10_sites": [{"what": "Zn", "depth_under_the_top_layer_A": 3.35, "coordination": 4.8, "bond_A": 2.027, "bader_charge_e": 1.33}, {"what": "Zn", "depth_under_the_top_layer_A": 2.22, "distances_to_those_before_A": [2.98], "coordination": 3.0, "bond_A": 1.869, "bader_charge_e": 1.28}, {"what": "O vacancy", "depth_under_the_top_layer_A": 3.52, "distances_to_those_before_A": [2.04, 2.62]}]}, "in the middle": {"search": "PET-MAD relaxed 797 starts, of which 23 left the phase, and r²SCAN+rVV10 relaxed 1. Of PET-MAD's starts, 1 came from the forms that like dopants or hosts take.", "r²SCAN+rVV10_change_in_the_bonds_far_from_them_A": 0.01, "that_change_in_each_layer_from_the_top_A": [0.01, 0.06, 0.59, 0.06, 0.01, 0.0], "solution_energy_eV_per_Zn": {"r²SCAN+rVV10": 0.909, "r²SCAN": 0.859, "PBEsol": 0.796, "LDA": 0.841, "one-shot HSE06": 0.821, "methods_agree_on_the_sign": "yes"}, "change_from_the_undoped_film_in_the_top's_vacuum_over_the_bottom's_eV": {"r²SCAN+rVV10": -0.12, "r²SCAN": -0.12, "PBEsol": -0.11, "LDA": -0.11}, "the_film's_own_edges_eV": {"r²SCAN+rVV10": {"top": {"ionisation_energy": 7.12, "electron_affinity": 4.62}, "bottom": {"ionisation_energy": 7.24, "electron_affinity": 4.73}, "gap": 2.5}, "one-shot HSE06": {"top": {"ionisation_energy": 8.06, "electron_affinity": 4.28}, "bottom": {"ionisation_energy": 8.17, "electron_affinity": 4.39}, "gap": 3.78}}, "r²SCAN+rVV10_sites": [{"what": "Zn", "depth_under_the_top_layer_A": 6.74, "coordination": 3.0, "bond_A": 1.867, "bader_charge_e": 1.27}, {"what": "Zn", "depth_under_the_top_layer_A": 5.58, "distances_to_those_before_A": [3.0], "coordination": 4.9, "bond_A": 2.025, "bader_charge_e": 1.33}, {"what": "O vacancy", "depth_under_the_top_layer_A": 5.49, "distances_to_those_before_A": [2.56, 2.05]}]}}, "r²SCAN+rVV10_structure_with_the_dopants_in_the_top_layer": {"cell_A": [[6.084, 0.0, 0.0], [0.0, 5.813, 0.0], [0.0, 0.0, 30.1]], "fractional_positions": {"O": "0.7657 0.3630 0.7672; 0.2341 0.7089 0.7666; 0.2495 0.2464 0.7650; 0.4924 0.9740 0.6980; 0.9933 0.9863 0.6977; 0.5064 0.4877 0.6915; 0.0085 0.4973 0.6911; 0.7507 0.2168 0.6311; 0.2507 0.2148 0.6277; 0.2508 0.7702 0.6263; 0.7514 0.7752 0.6260; 0.5016 0.9732 0.5659; 0.0003 0.9733 0.5658; 0.5009 0.5257 0.5636; 0.9998 0.5257 0.5634; 0.7505 0.2430 0.4995; 0.2507 0.2431 0.4995; 0.2506 0.7552 0.4958; 0.7505 0.7552 0.4956; 0.0007 0.4723 0.4316; 0.5006 0.4723 0.4316; 0.0008 0.0254 0.4296; 0.5006 0.0254 0.4296; 0.7508 0.2248 0.3688; 0.2508 0.2248 0.3687; 0.7508 0.7822 0.3669; 0.2508 0.7822 0.3669; 0.5008 0.4980 0.3048; 0.0008 0.4980 0.3048; 0.5009 0.0045 0.2974; 0.0009 0.0045 0.2974; 0.2509 0.7175 0.2334; 0.7509 0.7175 0.2334; 0.2509 0.2859 0.2328; 0.7509 0.2859 0.2328", "Zn": "0.4821 0.4927 0.7578; 0.7372 0.1234 0.7223", "Ga": "0.0395 0.4700 0.7534; 0.2416 0.9774 0.7323; 0.7541 0.5042 0.6571; 0.2603 0.4913 0.6563; 0.4988 0.0072 0.6336; 0.0012 0.0084 0.6335; 0.2503 0.7357 0.5599; 0.7505 0.7368 0.5596; 0.5005 0.2487 0.5341; 0.0007 0.2487 0.5340; 0.0007 0.7491 0.4611; 0.5004 0.7491 0.4611; 0.7506 0.2618 0.4354; 0.2507 0.2617 0.4354; 0.0008 0.9892 0.3622; 0.5008 0.9892 0.3622; 0.7508 0.5040 0.3388; 0.2508 0.5040 0.3388; 0.2509 0.0025 0.2620; 0.7509 0.0025 0.2620; 0.5009 0.5012 0.2418; 0.0009 0.5012 0.2418"}}, "run_times": ["a crystal's r²SCAN+rVV10 relaxation in VASP, with steps from PET-MAD (10 atoms): 616 s on 16 vCPUs (AMD EPYC).", "a search of the faces with the learned potential PET-MAD, 4 runs (30 to 60 atoms): 108 to 244 s each on 16 vCPUs (AMD EPYC).", "a film's r²SCAN+rVV10 relaxation in VASP, with steps from PET-MAD (30 atoms): 714 s on 16 vCPUs (Intel Xeon).", "a film's r²SCAN+rVV10 relaxation in VASP, with steps from PET-MAD, 5 runs (59 to 60 atoms): 870 to 2,322 s each on 32 vCPUs (AMD EPYC, Intel Xeon).", "a search of the dopants' sites with the learned potential PET-MAD, 12 runs (59 atoms): 111 to 205 s each on 32 vCPUs (AMD EPYC, Intel Xeon).", "a film's single points in VASP, in r²SCAN+rVV10, r²SCAN, PBEsol and the LDA, with Bader's charges by critic2, 4 runs (59 to 60 atoms): 1,147 to 1,511 s each on 32 vCPUs (AMD EPYC).", "a film's one-shot HSE06 single point in VASP, after one in r²SCAN+rVV10, 4 runs (59 to 60 atoms): 1,524 to 2,371 s each on 32 vCPUs (AMD EPYC).", "a crystal's single points in VASP, in r²SCAN+rVV10, r²SCAN, PBEsol and the LDA, with Bader's charges by critic2, 2 runs (10 to 20 atoms): 281 to 349 s each on 16 vCPUs (AMD EPYC, Intel Xeon).", "a crystal's one-shot HSE06 single point in VASP, after one in r²SCAN+rVV10, 2 runs (10 to 20 atoms): 464 to 770 s each on 16 vCPUs (AMD EPYC).", "a crystal's r²SCAN+rVV10 relaxation in VASP, with steps from PET-MAD (4 atoms): 283 s on 8 vCPUs (AMD EPYC).", "a crystal's single points in VASP, in r²SCAN+rVV10, r²SCAN, PBEsol and the LDA, with Bader's charges by critic2 (4 atoms): 258 s on 8 vCPUs (AMD EPYC).", "a crystal's one-shot HSE06 single point in VASP, after one in r²SCAN+rVV10 (4 atoms): 438 s on 8 vCPUs (AMD EPYC).", "a search of the dopants' sites with the learned potential PET-MAD, 2 runs (59 atoms): 17 to 20 s each on 8 vCPUs (AMD EPYC)."]}